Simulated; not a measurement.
{"formula": "Sr2NiSn2", "space_group": "C2/m", "property": "optical response and colour of a metal", "method": {"name": "r²SCAN", "program": "dft", "known_error": "In our tests on 21 metals, its reflectance near 633 nm missed the measured one by 4 percentage points in the median, but by 19 to 28 in copper, TiN and AuAl₂, and in an earlier test by 38 in VN."}, "notes": ["The spectrum is that of independent particles, without local fields or spin–orbit coupling. The free electrons' damping isn't calculated, but taken as 0.1 eV. The transitions between bands are smeared by 0.1 eV, and their lifetimes, which would smooth peaks and dips, are left out.", "A reflectance is a flat surface's at normal incidence, and the colour is that of its mirror reflection in daylight. They and ε are means over polarisations. The film is free-standing and has that mean ε, and the sunlight is AM1.5G. The sphere is far smaller than the wavelength, and a value for a range is a mean over photon energy.", "The lowest plasmon is taken as the first energy at which ε₁ rises through zero with an ε₂ under 2, or under 5 if that zero is sharp. The strongest peak of energy loss can lie far higher. Over 8 eV ε₁ often grazes zero, so the plasmon can be many eV wide, and another zero could have counted. Its energy hasn't been tested against measurement."], "structure": {"cell": {"a": 11.895, "b": 4.64, "c": 11.519, "beta": 118.14}, "sites": [["Sr", "4i", 0.0038, 0, 0.1639], ["Sr", "4i", 0.1883, 0, 0.6102], ["Ni", "4i", 0.2858, 0, 0.1514], ["Sn", "4i", 0.3189, 0, 0.9382], ["Sn", "4i", 0.4934, 0, 0.628]], "relaxed_in": "r²SCAN", "starting_structure": "a calculated one from the Alexandria database"}, "values": {"unscreened_plasma_energy_of_free_electrons_eV": 2.97, "least_unscreened_plasma_energy_over_polarisations_eV": 1.99, "polarisation_of_plasmon_and_onset": "in the direction in which the crystal conducts best", "lowest_plasmon_eV": 11.6, "interband_onset_eV": null, "reflectance_percent": {"450 nm": 39, "550 nm": 43, "633 nm": 49, "650 nm": 49}, "permittivity_at_633_nm": {"ε1": 0.1, "ε2": 14}, "interband_ε2": {"0.5 eV": 26, "0.75 eV": 17, "1 eV": 17, "1.25 eV": 14, "1.5 eV": 14, "2 eV": 14, "3 eV": 9.6, "5 eV": 6.2}, "colour_CIELAB": {"L*": 72, "a*": 3, "b*": 5, "C*": 6}, "sunlight_absorbed_by_an_opaque_piece_percent": 52, "daylight_through_a_10_nm_film_percent": 36, "width_of_hyperbolic_range_eV": 0.0, "absorption_of_a_small_sphere_in_water_um2_per_um3": {"400 to 700 nm": 21, "700 to 1350 nm": 7.8}, "mean_interband_ε2_from_800_to_2500_nm": 17}, "ground_state": {"method": "r²SCAN", "program": "dft", "energy_above_hull_meV_per_atom": 85, "magnetic_order": "none"}, "notes_on_the_results": {"notes": ["The free electrons' plasma energy is 2.97 eV (3.9 along b, 2.8 at 42° from c and 2.0 at 14° from a). The plasmon is given for light polarised in the direction in which the crystal conducts best. That polarisation's ε₁ first rises through zero at 1.42 eV, but with an ε₂ of 9.6 that is too damped to count as a plasmon. The lowest zero that is sharp, or has little loss, is the plasmon at 11.60 eV.", "For light polarised in the direction in which the crystal conducts best, the ε₂ of the transitions between bands is already over 1 at 0.3 eV, the lowest energy that is looked at, so no onset is given. A clear window, in which it stays under 1 just above the plasmon, is looked for only where the plasmon lies under 5 eV.", "At 633 nm, by axis, ε is −2.6 + 15i at 41° from c, −2.5 + 13i along b and 5.4 + 16i at 13° from a. Depending on the polarisation, the reflectance runs from 47 to 51%, a contrast of 3 points by the unrounded values.", "The absorption of a small sphere of it in water has no strong, clear peak between 0.5 and 5 eV, but rises to 75 μm² per μm³ by 5 eV. The sphere's plasmon needs ε₁ near −3.5 and a small ε₂.", "From 2.95 eV to 4.79 eV, ε₁ is negative for one polarisation and positive for another, and that is the widest of several such stretches. But to count as hyperbolic it has to be larger in size than ε₂ in both, and no such range is 0.05 eV wide. Within that stretch it comes nearest at 4.07 eV, where ε is −1.1 + 6.5i at 41° from c and 1.0 + 6.1i along b."]}, "run_times": {"this_property": ["r²SCAN single point with independent-particle optics (10 atoms, 240 k-points, 120-point k-mesh for the optics, 175 bands, k·p interpolation between the k-points): 41 s on 16 vCPUs (AMD EPYC)."]}}